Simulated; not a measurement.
{"formula": "HfW3Fe8", "space_group": "P3m1", "property": "magnetocrystalline anisotropy and orbital moments", "method": {"name": "r²SCAN with spin–orbit coupling, in the projected form, by second variation, summed by tetrahedra, without the spins' canting", "program": "dft", "known_error": "On 20 ferromagnetic metals in our tests, given their measured structures and orders, it had the measured easy direction for 16 and the anisotropy constant within a factor of two for 10, but another order can reverse its sign. r²SCAN has no unique form for spins that can tilt. On 60 random magnets with small cells, in the DFT code but with smearing, older PAW data and coarser k-meshes, the spin–orbit part in its multicollinear form, which we trust less, differed from the projected form's by a median of 21%, and had the other sign for 6."}, "notes": ["With so heavy an element, second variation can be a third off a self-consistent result.", "The anisotropy is for 0 K, and includes the dipolar energy. We haven't tested the orbital moments against measurements.", "An element's sites are numbered as they come in the structure.", "The remaining notes are on the crystal's structure and ground state.", "r²SCAN puts the magnetic metals Cr, Fe and Co too low in energy beside many of their compounds, so one that has been made can seem unstable, most of all where that element is among its competing phases.", "r²SCAN can give a metal moments that are too large, or that the real one lacks, and can choose the wrong order."], "values": {"anisotropy_constant_MJ_per_m3": -1.15, "anisotropy_energy_meV_per_magnetic_atom": -0.14, "easy_plane_at_right_angles_to": "c", "direction_is_clear_of_the_k_point_error": true, "field_that_turns_it_out_of_the_plane_T": 2.0, "spin_magnetisation_T": 1.44, "orbital_moments_μB": {"spins along c": {"Hf": -0.024, "W1": -0.047, "W2": -0.045, "W3": -0.136, "Fe1": 0.104, "Fe2": 0.078, "Fe3": 0.041, "Fe4": 0.061}, "spins along a": {"Hf": -0.037, "W1": -0.085, "W2": -0.061, "W3": -0.106, "Fe1": 0.051, "Fe2": 0.043, "Fe3": 0.067, "Fe4": 0.07}}}, "structure": {"cell": {"a": 4.833, "c": 7.883}, "sites": [["Hf", "1a", 0, 0, 0], ["W", "1a", 0, 0, 0.3889], ["W", "1b", "1/3", "2/3", 0.4969], ["W", "1b", "1/3", "2/3", 0.8646], ["Fe", "1c", "2/3", "1/3", 0.4366], ["Fe", "1c", "2/3", "1/3", 0.9352], ["Fe", "3d", 0.4972, 0.5028, 0.1897], ["Fe", "3d", 0.8356, 0.1644, 0.6851]], "relaxed_in": "r²SCAN", "starting_structure": "a calculated one from the Alexandria database"}, "ground_state": {"method": "r²SCAN", "program": "dft", "energy_above_hull_meV_per_atom": 136, "magnetic_order": "ferromagnetic"}, "notes_on_the_results": {"notes": ["Spin–orbit coupling is added to the collinear state by second variation. In r²SCAN the spin moments within atomic spheres are Hf −0.26, W1 0.04, W2 0.16, W3 0.11, Fe1 2.69, Fe2 2.60, Fe3 2.55, Fe4 2.59 μB.", "The spins lie in the plane at right angles to c. Along c they cost 0.143 meV per magnetic atom more, so K = −1.15 MJ/m³, to within about 0.13 from the k-points and how they are summed.", "In meV per magnetic atom, the energy along a less that along c is made of −0.176 from spin–orbit coupling in second variation with smearing, +0.033 from removing the smearing and +0.000 from the dipolar fields between the atoms (without a sample's shape). Half the change in each element's spin–orbit energy is Hf +0.055, W −0.238, Fe +0.010. That splits what two elements cause together equally between them, and would add up to the first part if second order were exact.", "Orbital moments are means over a site's atoms, projected on orthogonalised (Löwdin) atomic orbitals, in second variation, and positive where parallel to the atom's spin.", "As a magnet it has no easy axis, and so no magnetic hardness.", "The dipolar part is summed over the spin density of the run without spin–orbit coupling. It leaves out each atom's field on itself, taking an atom to be all the points that lie nearest to it.", "In its projected form, r²SCAN sees the spin density only along the direction that is being tested, so a tilt of the spins away from that direction has no exchange field. Symmetry lets the spins cant when they lie along some of these directions. The projected form leaves out the energy of that canting, which can exceed the whole anisotropy, and reverse its sign.", "The finest k-mesh has 7,776 points. The directions' energies are summed on it by tetrahedra, which have no smearing but converge more slowly with the k-mesh. The density, the spin and orbital moments and the elements' shares have a Gaussian smearing of 0.1 eV. The PAW data and the cutoff, of 561 eV, are the defaults of the DFT code."]}, "run_times": {"this_property": ["r²SCAN single point (12 atoms, 288 k-points, spin-polarised): 32 s on 8 vCPUs (Intel Xeon).", "NumPy and SciPy, dipolar sum over the spin density: 6 s on 8 vCPUs (Intel Xeon).", "r²SCAN single point with force-theorem magnetic anisotropy, continued from the converged state, 2 runs (12 atoms, 288 k-points, spin-polarised): 6.7 min (2,304-point k-mesh for the non-self-consistent bands) and 16 min (7,776-point k-mesh for the non-self-consistent bands) on 8 vCPUs (Intel Xeon).", "Together these used 3.2 vCPU-hours."]}}